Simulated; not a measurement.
{"material": "amorphous SiO₂/largely crystalline HfO₂ with an oxide layer of 50% Al and 50% Tm", "family": "dipole layers between amorphous silica and largely crystalline hafnia", "design": {"dopant": "Tm", "codopant": "Al", "share": 50}, "added_cations_1e14_per_cm2": {"Al": 3.63, "Tm": 3.63}, "method": "Learned potentials made this structure. NEP89 quenched the two films, and PET-MAD relaxed them, and then, with every mass set to 25 u, melted the middle of the stack at 5000 K, held it at 3200 K for 4.5 ps, cooled it to 1400 K in 9 ps and then to 100 K, and relaxed it. r²SCAN in our DFT code at 500 eV (PAW, Γ point, dipole correction) then relaxed it for up to 12 steps, towards 0.12 eV/Å. Atoms tagged 0 stayed where the potentials put them, and those tagged 2 moved as one body. The undoped stacks' and crystalline oxides' values were calculated beforehand in our DFT code, with the same PAW files. A threshold shift is the vacuum step of a blank, which is the same stack with a layer of HfO₂, less this stack's. The learned potential is poor for open 4f shells, so it melted Lu in place of Tm, and only the DFT relaxation tells the two apart. There Tm is trivalent, with its 4f electrons held in the core, so their levels are left out of the gap.", "check_against_measurements": "This method missed its check: for six elements, differences between mean shifts were 0.32 V off, where 0.25 was allowed and predicting no change gives 0.44. That supports a large change's direction, and not its size. The other quantities are unchecked. Measured with Al alone, in other stacks: +40 mV for each 10¹⁴/cm² (Suarez-Segovia et al., IEEE Electron Device Letters), and +0.12 V for 0.56 nm of its oxide (Zheng et al., IEEE Transactions on Electron Devices, 2022). No measured shift was compared for Tm.", "limits": "There is no silicon channel, gate metal or fixed charge, and the layer was put at the interface by hand. The potentials have no explicit long-range electrostatics. PET-MAD's energies favour large dipoles more than r²SCAN's do, so it probably exaggerates differences between layers. The slab's free faces can set its gap. The melt's height is fixed by an assumed volume for each oxide, which the added thickness mostly repeats.", "note": "This is one small glass. Its step scatters from glass to glass by 0.6 to 1.2 V, depending on the layer, so only the mean of many is a prediction. A state's shares are as our DFT code divides it among the atoms, and another division would give other shares.", "caution": "Some of these results are doubtful; see the notes after them.", "zero_of_the_shifts": "The blank only adds HfO₂ to HfO₂, which should shift nothing, yet its vacuum step lies 0.26 ± 0.05 V from that of the stack with no layer, for an unknown cause. So the zero of these shifts is unsure by about that much, and those from the blank were mostly more negative than the measured ones. This layer's mean shift is negative from the blank and positive from the stack with no layer, so the calculation doesn't show which way it moves a threshold.", "threshold_shift_of_all_cells_V": {"mean": -0.088, "standard_error": 0.086, "cells": 127, "mean_from_the_stack_with_no_layer": 0.173}, "r2SCAN": {"vacuum_step_hafnia_less_silica_eV": -1.197, "slab_gap_eV": 3.962, "highest_filled_state_shares": {"O": 0.96, "Si": 0.02, "Hf": 0.01, "Tm": 0.01, "Al": 0.0}, "lowest_empty_state_shares": {"O": 0.4, "Si": 0.0, "Hf": 0.6, "Tm": 0.0, "Al": 0.0}, "threshold_shift_V": 0.171, "largest_force_left_eV_per_angstrom": 0.087, "dopants": {"Al": {"effective_coordination_number": 4.15, "oxygen_bond_angstrom": 1.788, "share_of_its_oxygens_on_Si": 0.33, "share_of_its_oxygens_on_Hf": 0.8}, "Tm": {"effective_coordination_number": 4.72, "oxygen_bond_angstrom": 2.166, "share_of_its_oxygens_on_Si": 0.42, "share_of_its_oxygens_on_Hf": 0.58}}, "Si_O_Si_bridges": 41, "oxygens_on_one_Si": 14, "O_O_bonds": 0}, "structure_from_the_learned_potentials": {"cell_angstrom": [10.5, 10.5, 28.0], "elements": "O Si O Si O O O O O O Si O Si O O O O Si O Si O O O Si O O Si O O O O Si Si Si O O Si O Si O O O O O O O Si Si Si O Si O Si Si O Si O O O O Si O Si Si O O O O O O Si O O Hf O O O O O O O Hf O O Hf O O Hf Hf Hf Hf O O O O O Hf O O O O O Hf O Hf Hf Hf O Hf O Hf Hf O O O Hf O Hf Hf O O O O Hf O O O O O O Hf O O Hf O O Hf O O Hf Hf O O O O O O O Tm Tm Al O Al O Al O O O Tm Al O Tm O O", "tags": "10001100010110110101101110011001111100011100111000100111100001000000010011211212221112221112221121211221212112211211211221221222211222112112221111111111111111111111", "positions_angstrom": [[10.214, 1.359, 14.08], [8.499, 0.38, 6.242], [6.005, 5.307, 7.834], [9.253, 5.872, 6.777], [3.534, 3.528, 11.782], [6.652, 3.575, 9.967], [2.183, 1.842, 8.022], [8.112, 10.235, 7.685], [0.698, 2.908, 6.102], [3.739, 0.22, 11.078], [9.8, 2.844, 6.949], [8.208, 6.912, 10.552], [1.01, 1.844, 9.157], [5.594, 0.103, 7.215], [10.311, 3.812, 13.899], [8.364, 2.369, 11.517], [1.512, 9.627, 7.691], [5.302, 10.258, 11.137], [10.091, 1.973, 8.286], [9.408, 7.345, 9.57], [4.165, 4.155, 9.296], [7.318, 10.379, 5.23], [7.208, 1.265, 9.151], [2.99, 4.204, 10.4], [6.016, 1.246, 11.38], [7.854, 5.862, 5.944], [1.434, 7.113, 5.927], [0.854, 0.614, 10.318], [2.713, 8.079, 9.626], [1.994, 0.681, 5.662], [9.397, 4.352, 7.315], [0.117, 9.659, 10.928], [9.387, 10.486, 13.769], [10.153, 5.419, 13.593], [1.167, 8.508, 11.465], [3.581, 7.009, 13.046], [5.011, 2.874, 6.027], [5.503, 6.865, 5.726], [4.252, 7.87, 5.734], [5.918, 9.646, 9.655], [5.577, 9.267, 12.336], [9.746, 10.156, 12.196], [9.069, 6.907, 8.04], [4.816, 9.271, 5.018], [9.706, 8.962, 9.775], [1.691, 3.034, 10.162], [2.407, 6.478, 14.003], [2.5, 8.381, 8.083], [2.096, 2.129, 6.418], [8.59, 2.023, 6.219], [1.711, 7.174, 10.565], [5.71, 4.23, 5.446], [5.738, 3.947, 8.71], [7.755, 6.367, 12.022], [7.778, 7.549, 13.154], [7.11, 2.074, 10.528], [8.929, 5.268, 12.487], [1.685, 7.072, 7.547], [0.053, 6.23, 5.809], [9.991, 10.393, 5.936], [1.025, 9.971, 6.161], [2.485, 5.719, 10.668], [6.66, 10.376, 8.397], [6.28, 5.552, 6.233], [3.852, 8.416, 7.201], [5.303, 1.534, 5.145], [3.381, 3.003, 5.993], [5.571, 2.79, 7.571], [1.128, 8.597, 5.332], [9.596, 6.259, 14.823], [5.718, 0.02, 5.592], [2.946, 6.941, 5.242], [8.456, 2.376, 18.723], [8.381, 9.106, 17.389], [6.436, 9.12, 21.162], [7.871, 7.71, 18.734], [1.382, 2.904, 16.269], [6.433, 3.873, 21.163], [3.038, 5.129, 14.694], [8.186, 3.547, 22.974], [8.185, 8.798, 22.975], [4.683, 4.987, 21.457], [8.262, 10.369, 19.307], [7.164, 0.24, 16.974], [6.399, 1.722, 15.599], [9.934, 9.121, 21.158], [1.192, 1.104, 22.922], [8.184, 10.236, 21.448], [3.035, 6.418, 18.843], [4.542, 4.948, 16.16], [8.427, 2.682, 13.491], [9.937, 1.146, 20.967], [4.686, 1.104, 22.921], [2.932, 3.874, 21.164], [4.812, 0.492, 15.919], [5.589, 5.748, 14.721], [4.686, 10.235, 21.449], [4.652, 5.254, 19.406], [1.182, 3.545, 22.982], [7.54, 8.194, 15.856], [4.599, 8.255, 15.727], [6.435, 6.397, 20.972], [2.934, 7.651, 22.553], [2.802, 5.041, 17.379], [2.934, 2.398, 22.549], [4.119, 9.27, 17.231], [9.935, 2.4, 22.55], [4.975, 10.361, 19.038], [1.025, 8.8, 16.382], [1.18, 8.798, 22.976], [1.184, 4.985, 21.456], [8.025, 3.868, 17.472], [0.984, 2.632, 18.897], [2.937, 1.151, 20.961], [8.172, 2.937, 15.661], [3.17, 1.682, 16.075], [4.68, 3.545, 22.977], [6.343, 6.412, 18.865], [10.019, 1.089, 18.822], [9.938, 3.87, 21.163], [8.177, 1.108, 22.919], [1.286, 0.12, 19.389], [1.191, 6.357, 22.925], [1.183, 10.237, 21.448], [8.036, 5.112, 19.294], [2.939, 6.401, 20.969], [2.933, 9.125, 21.167], [9.934, 6.396, 20.972], [8.186, 6.356, 22.927], [6.256, 2.574, 17.473], [6.587, 1.053, 18.751], [6.433, 1.147, 20.963], [4.686, 8.794, 22.975], [6.435, 7.648, 22.554], [1.221, 5.398, 19.274], [7.905, 0.671, 14.004], [9.935, 7.653, 22.551], [4.766, 7.605, 18.398], [6.391, 5.228, 17.226], [6.432, 2.399, 22.547], [8.186, 4.986, 21.454], [4.685, 6.354, 22.931], [9.954, 4.605, 17.451], [6.485, 2.927, 13.706], [9.783, 9.178, 14.649], [6.301, 5.716, 12.035], [2.342, 8.101, 17.813], [10.047, 7.806, 17.272], [2.562, 1.598, 11.912], [5.05, 4.466, 13.146], [0.85, 2.594, 14.648], [0.295, 6.618, 9.982], [1.172, 4.049, 17.741], [2.337, 1.873, 14.016], [8.673, 7.71, 14.663], [1.773, 7.571, 15.039], [10.062, 10.381, 17.218], [1.084, 5.975, 13.083], [9.762, 6.339, 18.773], [2.364, 1.545, 19.261], [4.641, 3.093, 15.493], [5.429, 7.812, 13.844], [3.427, 1.964, 17.999], [2.394, 10.304, 16.437]]}, "structure_after_r2SCAN": {"cell_angstrom": [10.5, 10.5, 28.0], "elements": "O Si O Si O O O O O O Si O Si O O O O Si O Si O O O Si O O Si O O O O Si Si Si O O Si O Si O O O O O O O Si Si Si O Si O Si Si O Si O O O O Si O Si Si O O O O O O Si O O Hf O O O O O O O Hf O O Hf O O Hf Hf Hf Hf O O O O O Hf O O O O O Hf O Hf Hf Hf O Hf O Hf Hf O O O Hf O Hf Hf O O O O Hf O O O O O O Hf O O Hf O O Hf O O Hf Hf O O O O O O O Tm Tm Al O Al O Al O O O Tm Al O Tm O O", "tags": "10001100010110110101101110011001111100011100111000100111100001000000010011211212221112221112221121211221212112211211211221221222211222112112221111111111111111111111", "positions_angstrom": [[10.281, 1.456, 13.812], [8.499, 0.38, 6.242], [6.005, 5.307, 7.834], [9.253, 5.872, 6.777], [3.52, 3.494, 11.691], [6.666, 3.607, 9.961], [2.183, 1.842, 8.022], [8.112, 10.235, 7.685], [0.698, 2.908, 6.102], [3.795, 0.225, 10.923], [9.8, 2.844, 6.949], [8.265, 6.927, 10.482], [1.002, 1.868, 9.133], [5.594, 0.103, 7.215], [10.486, 3.917, 13.7], [8.488, 2.367, 11.333], [1.512, 9.627, 7.691], [5.356, 10.315, 11.071], [10.091, 1.973, 8.286], [9.479, 7.36, 9.533], [4.16, 4.136, 9.248], [7.318, 10.379, 5.23], [7.179, 1.301, 9.08], [2.976, 4.206, 10.337], [6.05, 1.304, 11.323], [7.854, 5.862, 5.944], [1.434, 7.113, 5.927], [0.886, 0.629, 10.261], [2.734, 8.088, 9.624], [1.994, 0.681, 5.662], [9.397, 4.352, 7.315], [0.128, 9.683, 10.836], [9.395, 10.592, 13.587], [10.227, 5.502, 13.408], [1.175, 8.582, 11.438], [3.541, 7.239, 12.784], [5.011, 2.874, 6.027], [5.503, 6.865, 5.726], [4.252, 7.87, 5.734], [5.979, 9.627, 9.652], [5.657, 9.396, 12.308], [9.681, 10.197, 12.028], [9.069, 6.907, 8.04], [4.816, 9.271, 5.018], [9.759, 8.977, 9.667], [1.653, 3.078, 10.106], [2.439, 6.629, 13.774], [2.5, 8.381, 8.083], [2.096, 2.129, 6.418], [8.59, 2.023, 6.219], [1.764, 7.197, 10.62], [5.71, 4.23, 5.446], [5.738, 3.947, 8.71], [7.758, 6.361, 11.905], [7.804, 7.549, 13.016], [7.154, 2.098, 10.458], [8.909, 5.219, 12.401], [1.685, 7.072, 7.547], [0.053, 6.23, 5.809], [9.991, 10.393, 5.936], [1.025, 9.971, 6.161], [2.536, 5.723, 10.608], [6.66, 10.376, 8.397], [6.28, 5.552, 6.233], [3.852, 8.416, 7.201], [5.303, 1.534, 5.145], [3.381, 3.003, 5.993], [5.571, 2.79, 7.571], [1.128, 8.597, 5.332], [9.68, 6.351, 14.63], [5.718, 0.02, 5.592], [2.946, 6.941, 5.242], [8.535, 2.477, 18.435], [8.471, 9.22, 17.145], [6.53, 9.211, 20.862], [7.962, 7.811, 18.48], [1.479, 2.985, 16.055], [6.527, 3.964, 20.863], [3.083, 5.28, 14.436], [8.28, 3.638, 22.674], [8.279, 8.889, 22.675], [4.777, 5.078, 21.157], [8.358, 10.475, 19.013], [7.273, 0.352, 16.698], [6.516, 1.788, 15.3], [10.028, 9.212, 20.858], [1.286, 1.196, 22.622], [8.278, 10.327, 21.148], [3.126, 6.512, 18.568], [4.619, 5.022, 15.928], [8.567, 2.862, 13.269], [10.031, 1.237, 20.667], [4.78, 1.196, 22.621], [3.026, 3.965, 20.864], [4.926, 0.586, 15.678], [5.628, 5.785, 14.466], [4.78, 10.326, 21.149], [4.745, 5.336, 19.096], [1.277, 3.636, 22.682], [7.583, 8.257, 15.663], [4.617, 8.286, 15.529], [6.529, 6.488, 20.672], [3.028, 7.742, 22.253], [2.868, 5.151, 17.097], [3.028, 2.489, 22.249], [4.201, 9.362, 17.006], [10.029, 2.491, 22.25], [5.079, 10.46, 18.753], [1.114, 8.94, 16.17], [1.274, 8.889, 22.676], [1.278, 5.076, 21.156], [8.105, 3.974, 17.19], [1.08, 2.741, 18.646], [3.031, 1.242, 20.661], [8.299, 3.05, 15.393], [3.287, 1.768, 15.84], [4.774, 3.636, 22.677], [6.434, 6.52, 18.574], [10.115, 1.214, 18.541], [10.032, 3.961, 20.862], [8.272, 1.199, 22.619], [1.382, 0.219, 19.085], [1.285, 6.448, 22.625], [1.277, 10.328, 21.148], [8.116, 5.207, 18.994], [3.033, 6.492, 20.669], [3.027, 9.216, 20.867], [10.028, 6.488, 20.672], [8.28, 6.448, 22.627], [6.347, 2.688, 17.165], [6.68, 1.178, 18.456], [6.527, 1.238, 20.663], [4.78, 8.886, 22.675], [6.53, 7.74, 22.254], [1.314, 5.479, 18.991], [7.949, 0.802, 13.842], [10.029, 7.744, 22.251], [4.848, 7.71, 18.17], [6.479, 5.335, 16.934], [6.527, 2.491, 22.247], [8.28, 5.078, 21.154], [4.779, 6.445, 22.631], [10.047, 4.697, 17.17], [6.622, 3.023, 13.451], [9.799, 9.292, 14.472], [6.29, 5.768, 11.851], [2.421, 8.203, 17.575], [10.129, 7.942, 17.026], [2.568, 1.558, 11.776], [5.091, 4.43, 12.95], [0.932, 2.649, 14.459], [0.352, 6.647, 9.991], [1.261, 4.153, 17.486], [2.4, 1.874, 13.866], [8.735, 7.794, 14.485], [1.785, 7.696, 14.811], [10.156, 10.52, 16.935], [1.101, 6.14, 12.819], [9.852, 6.433, 18.482], [2.46, 1.646, 18.976], [4.709, 3.199, 15.163], [5.481, 7.836, 13.667], [3.554, 2.106, 17.756], [2.5, 10.419, 16.218]]}, "notes_on_the_results": {"known_limit": "Where our DFT code holds a lanthanide's 4f shell in the core, it uses pslibrary's PAW files with an added f projector. That projector was set by agreement with VASP, so a repeat in VASP isn't wholly independent. "}, "run_times": ["melt and quench of 2 cells with the learned potential PET-MAD, 64 runs (164 atoms): 3,037 to 5,929 s each on 4 vCPUs (AMD EPYC, Intel Xeon).", "r²SCAN relaxation in our DFT code, 127 runs (164 atoms): 94 to 840 s each on 16 vCPUs (AMD EPYC, Intel Xeon).", "HSE06 single point in our DFT code, 4 runs (164 atoms): 530 to 1,198 s each on 16 vCPUs (AMD EPYC, Intel Xeon)."]}